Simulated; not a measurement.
{"formula": "CoPd9Zn2", "space_group": "P4/mmm", "property": "plasma frequency and Fermi velocity", "method": {"name": "r²SCAN", "program": "The DFT code and BoltzTraP2 26.3.1", "known_error": "In our tests on 28 metals, its plasma frequencies missed the measured ones by 13% in the median and were mostly too high, most of all in the magnets Fe and FeSn, at 1.7 and 2.6 times the measured."}, "notes": ["The sums over the Fermi surface are at 300 K, without spin–orbit coupling. The plasma frequency is Drude's, unscreened. All electrons are taken to have one mean free path λ, which isn't calculated. Correlations that make electrons heavier are left out.", "These are the figures of the magnetic order that is given, and can change much with that order.", "The remaining notes are on the crystal's structure and ground state.", "r²SCAN puts the magnetic metals Cr, Fe and Co too low in energy beside many of their compounds, so one that has been made can seem unstable, most of all where that element is among its competing phases.", "r²SCAN can give a metal moments that are too large, or that the real one lacks, and can choose the wrong order."], "caution": "Some of these results are doubtful; see the notes after them.", "values": {"plasma_frequency_eV": 3.82, "rms_fermi_velocity_1e5_m_per_s": 2.84, "resistivity_times_mean_free_path_1e-16_ohm_m2": 11.6, "lowest_plasma_frequency_eV": 2.36, "highest_plasma_frequency_eV": 4.37, "resistivity_times_mean_free_path_along_best_axis_1e-16_ohm_m2": 9.19, "resistivity_times_mean_free_path_along_worst_axis_1e-16_ohm_m2": 24.2}, "structure": {"cell": {"a": 3.844, "c": 11.709}, "sites": [["Co", "1a", 0, 0, 0], ["Pd", "1c", 0.5, 0.5, 0], ["Pd", "2e", 0, 0.5, 0.5], ["Pd", "2h", 0.5, 0.5, 0.3313], ["Pd", "4i", 0, 0.5, 0.1641], ["Zn", "2g", 0, 0, 0.3343]], "relaxed_in": "r²SCAN", "starting_structure": "a calculated one from the Alexandria database"}, "ground_state": {"method": "r²SCAN", "program": "dft", "energy_above_hull_meV_per_atom": 41, "magnetic_order": "antiferromagnetic", "kind_of_order_is_decided_in_this_method": false}, "notes_on_the_results": {"notes": ["The plasma frequency is 4.37 eV in the ab plane and 2.36 along c, with a root mean square of 3.82. On their own k-mesh, these sums have 1.00 states per eV and atom at the Fermi level.", "The resistivity times λ is 9.19 × 10⁻¹⁶ Ω m² in the ab plane and 24.2 along c, with a harmonic mean of 11.6.", "These figures aren't quite converged: between the two densest k-meshes that were used, the lowest, the middle and the highest plasma frequency differ by 0.08, 0.13 and 0.13 eV, and their root mean square by 3%.", "A check of the slopes at some points suggests that the interpolation makes the plasma frequency about 3% too low.", "The remaining notes are on the crystal's structure and ground state.", "The magnetic order is undecided, since the lowest states are too close to rank with confidence."]}, "run_times": {"this_property": ["r²SCAN single point with band energies, 74 runs (24 atoms, 324 k-points, spin-polarised): from 49 s (bands at 36 k-points) to 6.3 min (bands at 210 k-points) on 16 vCPUs, summing to 2.7 h.", "BoltzTraP2, band interpolation and Boltzmann transport, 6 runs (24 atoms, 40 bands): from 7 s (36 irreducible k-points) to 81 s (2,825 irreducible k-points) on 4 vCPUs (Intel Xeon), summing to 2.3 min.", "BoltzTraP2, band interpolation and Boltzmann transport (24 atoms, 40 bands, 7,560 irreducible k-points): 5.0 min on 32 vCPUs (Intel Xeon).", "Together these used 47 vCPU-hours."]}}